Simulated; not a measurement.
{"formula": "CaCoIrAs2", "space_group": "I-4m2", "property": "magnetic ground state among collinear orders", "method": {"name": "r²SCAN", "program": "dft", "known_error": "On metals of V to Ni other than oxides and halides in our tests, it told rightly whether a magnet has a net moment or is an antiferromagnet in 82 of 96, made strong magnets' net moments 14% too large on average, and gave moments to 13 of 22 that have no magnetic order. Its competing phases and elements may have used any of our builds. Put on one zero, their energies agreed within 0.13 meV per atom in nine of ten, but about one magnetic run in fifty ended in another state."}, "notes": ["The moments are spins alone, and a site's is that within a sphere whose radius is about 0.4 of its atom's shortest bond.", "The values with spin–orbit coupling rest on a further run, with no atom moved and the spins started along c. All the others leave it out.", "r²SCAN puts the magnetic metals Cr, Fe and Co too low in energy beside many of their compounds, so one that has been made can seem unstable, most of all where that element is among its competing phases.", "Plain r²SCAN's moments in the antiferromagnetic metals that we tested were about right where the measured ones are large, but 1 to 2 μB too high where those are about 2 μB or less. Plain r²SCAN also gives moments, small or large, to many metals that have no magnetic order."], "caution": "Some of these results are doubtful; see the notes after them.", "values": {"magnetic_order": "antiferromagnetic", "kind_of_order_is_decided_in_this_method": true, "net_moment_μB_per_formula_unit": 0.0, "site_moments_μB": {"Co": [1.4, -1.4]}, "with_spin_orbit": {"sizes_of_spin_moments_μB": {"Co": 1.39}}, "without_it_on_the_same_k_points": {"sizes_of_spin_moments_μB": {"Co": 1.41}}, "list_of_orders": [{"order": "the ground state's order (spins opposed in all of the Co–Co pairs at 4.11 Å and half at 5.98 Å)", "energy_meV_per_magnetic_atom": -57}, {"order": "parallel spins", "energy_meV_per_magnetic_atom": 0}, {"order": "spins opposed in none of the Co–Co pairs at 4.11 Å and all at 5.98 Å", "energy_meV_per_magnetic_atom": 7.8}, {"order": "spins opposed in half of the Co–Co pairs at 4.11 Å and half at 5.98 Å", "energy_meV_per_magnetic_atom": 51}]}, "structure": {"cell": {"a": 4.111, "c": 10.451}, "sites": [["Ca", "2a", 0, 0, 0], ["Co", "2c", 0, 0.5, 0.25], ["Ir", "2d", 0, 0.5, 0.75], ["As", "4e", 0, 0, 0.3696]], "relaxed_in": "r²SCAN", "starting_structure": "a calculated one from the Alexandria database"}, "ground_state": {"method": "r²SCAN", "program": "dft", "energy_above_hull_meV_per_atom": 98}, "notes_on_the_results": {"notes": ["By their coarse meshes of k-points, the list's energies can be several meV off.", "Spins are opposed in all of the Co–Co pairs at 4.11 Å and in none at 5.81 Å. The spins form alternating (110) layers, 2.9 Å apart. Only some starts reach its moments, and DFT often gives such a metal moments that the real one lacks, so this one's may not be real.", "This is the lowest state found from 15 collinear starts. The list's distances and energies, per Co, are from rougher runs with fewer k-points, on one structure close to the final one. With the two compared states relaxed and with the full k-points, this state lies 55 meV per Co below parallel spins.", "Parallel spins gain 54 meV per Co over the state without moments, to which they first led, when they are relaxed from the opposed order's symmetrised structure and larger moments. The comparison of the orders is with that state."]}}